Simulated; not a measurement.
{"formula": "Na2ReO3", "space_group": "P6_3/mcm", "property": "band gap", "method": {"name": "HSE06, without phonons or spin–orbit coupling, but for the values that name the coupling", "program": "dft", "known_error": "In our tests on 25 oxides of early transition metals to which it gave 2 to 4 eV, HSE06 missed the measured gap, mostly an edge of absorption, by 0.4 eV on average, and was usually too wide."}, "notes": ["The change that spin–orbit coupling makes to the gap is from HSE06 made self-consistent with it."], "structure": {"cell": {"a": 5.551, "c": 12.112}, "sites": [["Na", "4c", "1/3", "2/3", 0.25], ["Na", "4d", "1/3", "2/3", 0], ["Re", "4e", 0, 0, 0.1552], ["O", "12k", 0.3195, 0, 0.1235]], "relaxed_in": "r²SCAN", "starting_structure": "a calculated one from the Materials Project"}, "values": {"band_gap_eV": 2.95, "gap_type": "indirect, but nearly direct", "valence_top_at": "M", "conduction_bottom_at": "Γ", "least_direct_gap_eV": 2.96, "least_direct_gap_at": "M", "band_gap_with_spin_orbit_eV": 2.89, "least_direct_gap_with_spin_orbit_eV": 2.9}, "ground_state": {"method": "r²SCAN", "program": "dft", "energy_above_hull_meV_per_atom": 0, "band_gap_eV": 2.29, "band_gap_with_spin_orbit_eV": 2.22, "magnetic_order": "none"}, "run_times": {"this_property": ["HSE06 single point with band energies, 2 runs (24 atoms): 13 s (18 k-points, bands at 1 k-point) and 35 s (32 k-points, bands at 2 k-points) on 16 vCPUs.", "HSE06+SOC single point with band energies (24 atoms, 18 k-points, bands at 1 k-point): 71 s on 32 vCPUs (Intel Xeon).", "Together these used 51 vCPU-minutes."]}}